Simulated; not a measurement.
{"formula": "LaP7", "space_group": "P2_1/c", "property": "electric field gradients and quadrupole couplings", "method": {"name": "r²SCAN", "program": "dft", "known_error": "In our tests on 74 crystals, 83 quadrupole couplings of various elements lay typically 10% from the measured ones, and within 25% four times in five, though small ones can be far off."}, "notes": ["The gradients are for atoms at rest. Vzz is the tensor's principal value of largest size. A coupling is the size of eQVzz/h, for the isotope's tabulated quadrupole moment Q (Stone, IAEA, INDC(NDS)-0833, 2021). A site's number counts its element's sites in the structure's order."], "structure": {"cell": {"a": 7.048, "b": 11.763, "c": 10.341, "beta": 129.55}, "sites": [["La", "4e", 0.1137, 0.1511, 0.2159], ["P", "4e", 0.1629, 0.0113, 0.509], ["P", "4e", 0.2684, 0.6002, 0.6803], ["P", "4e", 0.2875, 0.7196, 0.2494], ["P", "4e", 0.2967, 0.6613, 0.0494], ["P", "4e", 0.3146, 0.0353, 0.9094], ["P", "4e", 0.3163, 0.189, 0.0286], ["P", "4e", 0.362, 0.1136, 0.7375]], "relaxed_in": "r²SCAN", "starting_structure": "a calculated one from the Materials Project"}, "values": {"sites": {"La": {"Vzz_1e21_V_per_m2": 5.48, "asymmetry": 0.74, "Vzz_axis": "at 80° to its shortest bond (to P)", "isotope": "139La", "quadrupole_coupling_size_MHz": 27.3, "highest_NQR_line_MHz": 5.51}, "P1": {"Vzz_1e21_V_per_m2": -7.84, "asymmetry": 0.17}, "P2": {"Vzz_1e21_V_per_m2": -11.8, "asymmetry": 0.61}, "P3": {"Vzz_1e21_V_per_m2": -8.06, "asymmetry": 0.19}, "P4": {"Vzz_1e21_V_per_m2": -10.2, "asymmetry": 0.76}, "P5": {"Vzz_1e21_V_per_m2": -7.72, "asymmetry": 0.23}, "P6": {"Vzz_1e21_V_per_m2": -11.3, "asymmetry": 0.67}, "P7": {"Vzz_1e21_V_per_m2": -8.32, "asymmetry": 0.2}}}, "ground_state": {"method": "r²SCAN", "program": "dft", "energy_above_hull_meV_per_atom": 0, "magnetic_order": "none"}, "notes_on_the_results": {"notes": ["The remaining notes are on the crystal's structure and ground state.", "At its size, the gap in r²SCAN is typically 20 to 40% too narrow, by our tests, and can be under half the real one."]}, "run_times": {"this_property": ["r²SCAN single point with electric field gradients (32 atoms, 72 k-points): 8 s on 16 vCPUs (AMD EPYC)."]}}